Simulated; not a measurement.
{"formula": "Sr2ScZn3Sn4", "space_group": "P-4m2", "property": "Mössbauer parameters", "of": {"nucleus": "119Sn"}, "method": {"name": "r²SCAN", "program": "dft", "known_error": "In our tests its isomer shifts missed 27 measured ones by 0.12 mm/s on average, and its splittings were typically a quarter off, and too large for tin(II)."}, "notes": ["The parameters are for atoms at rest. Velocities are for the γ ray of 23.87 keV. The splitting has the sign of eQVzz, for the excited level's tabulated quadrupole moment Q of −132 mb (Stone, IAEA, INDC(NDS)-0833, 2021). A site's number counts its element's sites in the structure's order.", "The isomer shift is against CaSnO₃ or SnO₂, from the density at the nucleus by a straight line that is fitted to the measured shifts of 27 sites. How well it ranks similar crystals hasn't been tested.", "Spin–orbit coupling is left out, which can move the gradients at and beside Sn. In our tests it moved some heavy elements' by next to nothing, and Bi's in Bi₂Se₃ by over half."], "structure": {"cell": {"a": 4.687, "c": 11.634}, "sites": [["Sr", "2g", 0, 0.5, 0.2651], ["Sc", "1a", 0, 0, 0], ["Zn", "1b", 0.5, 0.5, 0], ["Zn", "2g", 0, 0.5, 0.6292], ["Sn", "1c", 0.5, 0.5, 0.5], ["Sn", "1d", 0, 0, 0.5], ["Sn", "2g", 0, 0.5, 0.8578]], "relaxed_in": "r²SCAN", "starting_structure": "a calculated one from the Alexandria database"}, "values": {"sites": {"Sn1": {"isomer_shift_mm_per_s": 2.25, "quadrupole_splitting_mm_per_s": 1.38, "Vzz_1e21_V_per_m2": -16.7, "asymmetry": 0, "Vzz_axis": "along c"}, "Sn2": {"isomer_shift_mm_per_s": 2.26, "quadrupole_splitting_mm_per_s": 1.53, "Vzz_1e21_V_per_m2": -18.4, "asymmetry": 0, "Vzz_axis": "along c"}, "Sn3": {"isomer_shift_mm_per_s": 1.81, "quadrupole_splitting_mm_per_s": 1.79, "Vzz_1e21_V_per_m2": -20.8, "asymmetry": 0.48, "Vzz_axis": "at right angles to c"}}, "mean_isomer_shift_mm_per_s": 2.03}, "ground_state": {"method": "r²SCAN", "program": "dft", "energy_above_hull_meV_per_atom": 50, "magnetic_order": "none"}, "notes_on_the_results": {"notes": ["By Löwdin's projections, Sn1's valence shell holds 1.57 s and 3.15 p electrons, of which the p orbital along the axis of Vzz holds 1.25 electrons, and the two across it 0.95 each on average; Sn2's valence shell holds 1.58 s and 3.15 p electrons, of which the p orbital along the axis of Vzz holds 1.25 electrons, and the two across it 0.95 each on average; Sn3's valence shell holds 1.46 s and 3.66 p electrons, of which the p orbital along the axis of Vzz holds 1.30 electrons, and the two across it 1.18 each on average. These counts move charge from anions to cations, so they compare only between sites with like neighbours, and to about 0.03 electron. In our tests such counts followed large changes of a gradient, but not always those of about 10%. In a few test crystals an s electron was worth about +3.6 mm/s of shift, and a p electron −0.4."]}, "run_times": {"this_property": ["r²SCAN single point with electric field gradients, 2 runs (10 atoms): 16 s (726 k-points) and 32 s (1,568 k-points) on 16 vCPUs.", "r²SCAN single point (10 atoms, 384 k-points): 51 s on 4 vCPUs (AMD EPYC).", "Together these used 16 vCPU-minutes."]}}